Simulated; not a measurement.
{"formula": "Ti2Co", "space_group": "Fd-3m", "property": "Raman spectrum", "method": {"name": "harmonic modes at Γ, from force constants by displacements in r²SCAN", "program": "The DFT code, with our own scripts for the modes and their symmetries", "known_error": "In our tests on 8 metals, half of 23 measured Raman lines were met within 2.1%, but three were 13 to 15% off; none of those crystals had an imaginary mode at Γ."}, "notes": ["The lines' areas aren't calculated.", "Scattering by magnons is left out.", "The k-points can move a metal's low modes far: in our tests a denser mesh raised one by half in one metal, and made a large imaginary one real in another.", "The remaining notes are on the crystal's structure and ground state.", "r²SCAN puts the magnetic metals Cr, Fe and Co too low in energy beside many of their compounds, so one that has been made can seem unstable, most of all where that element is among its competing phases."], "caution": "Some of these results are doubtful; see the notes after them.", "values": {"lines_allowed_by_symmetry": 9, "strongest_line_cm-1": null, "strongest_line_percent_of_area": null, "strongest_line_efficiency_1e-9_per_cm_per_sr": null, "total_efficiency_1e-9_per_cm_per_sr": null, "lines": [{"frequency_cm-1": 130, "symmetry": "T2g", "kinetic_energy_and_motion": "Co 90%"}, {"frequency_cm-1": 155, "symmetry": "Eg", "kinetic_energy_and_motion": "Ti 79%, Co 21%"}, {"frequency_cm-1": 157, "symmetry": "A1g", "kinetic_energy_and_motion": "Co 99%"}, {"frequency_cm-1": 157, "symmetry": "Eg", "kinetic_energy_and_motion": "Co 79%, Ti 21%"}, {"frequency_cm-1": 159, "symmetry": "T2g", "kinetic_energy_and_motion": "Ti 85%, Co 15%"}, {"frequency_cm-1": 198, "symmetry": "T2g", "kinetic_energy_and_motion": "Co 91%"}, {"frequency_cm-1": 256, "symmetry": "A1g", "kinetic_energy_and_motion": "Ti 99%"}, {"frequency_cm-1": 258, "symmetry": "T2g", "kinetic_energy_and_motion": "Ti 96%"}, {"frequency_cm-1": 270, "symmetry": "T2g", "kinetic_energy_and_motion": "Ti 100%"}], "optical_modes_by_where_symmetry_allows_them": {"Raman": "2A1g + 2Eg + 5T2g", "infrared": "6T1u", "neither Raman nor infrared": "3A2u + 3Eu + 3T1g + 4T2u"}}, "structure": {"origin_choice": 2, "cell": {"a": 11.191}, "sites": [["Ti", "16c", 0, 0, 0], ["Ti", "48f", 0.438, 0.125, 0.125], ["Co", "32e", 0.215, 0.215, 0.215]], "relaxed_in": "r²SCAN", "starting_structure": "a calculated one from the Materials Project"}, "ground_state": {"method": "r²SCAN", "program": "dft", "energy_above_hull_meV_per_atom": 65, "magnetic_order": "antiferromagnetic"}, "notes_on_the_results": {"notes": ["In r²SCAN the crystal has no gap, so any laser would be in resonance.", "An imaginary frequency means that in r²SCAN the crystal would distort along that vibration. Moving the atoms along the vibration at 58i cm⁻¹ would lower the space group to F-43m.", "An imaginary mode, A2u at 58i cm⁻¹, isn't Raman-active, and so isn't among the lines.", "Its harmonic spectrum, by frozen waves, has a mode of 57i cm⁻¹ at Γ, so the crystal may distort at 0 K, and all of this is for the undistorted structure. r²SCAN can invent an imaginary mode in a magnetic metal: in our test it gave a stable ferromagnet (hcp Co) a large one, in two programs.", "The remaining notes are on the crystal's structure and ground state.", "Another structure of this formula, one built by analogy with a form of Ti₂Rh, in space group I4/mmm, lies 51 meV per atom below the crystal.", "DFT often gives a metal weak moments that the real one lacks, so this one's may not be real."]}, "run_times": {"this_property": ["r²SCAN finite-difference Γ-point phonons with their ground state (24 atoms, 7×7×7 k-mesh, spin-polarised): 60 min on 16 vCPUs (AMD EPYC)."]}}